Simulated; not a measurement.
{"formula": "Al4TiO8", "space_group": "C2/m", "property": "point defect", "of": {"defect": "interstitial O"}, "method": {"name": "HSE06 supercell at one k-point, with the atoms held where r²SCAN left them after a search in PBEsol, and corrected for its size", "program": "VASP 6.6.1, with our DFT code for the band gap and the permittivities, and pydefect 0.10.1 for the correction", "known_error": "This sort of defect wasn't checked systematically, but donors' levels deeper than 0.1 eV were 0.3 eV from measured ones on average, and anion vacancies' 0.5 eV."}, "notes": ["Charges from +2 to −2 were calculated, in a supercell of 104 atoms whose images lie 11.0 Å apart. There, at one mean-value k-point, away from Γ, VASP relaxed 16 defect structures with PBEsol, and then, with r²SCAN, the best at each charge that the defect held. A relaxation stops, often at its first step in the second functional, once it is predicted to gain under 4 meV more in the first or 8 meV in the second, and that gain is counted. One that runs out of steps may have up to 50 meV left. The size correction (after Kumagai and Oba) uses a static permittivity of 8 to 43 by axis.", "Each charge's spin was chosen at a k-point that splits degenerate levels, and in PBEsol unless another came close there, so a higher one may be the true one. Only its likeliest places were calculated, so a lower one may have been missed. Only the nearest neighbours are listed, so longer bonds may be left out.", "The remaining notes are on the crystal's structure and ground state.", "The gap in r²SCAN is typically 20 to 30% too narrow, by our tests."], "caution": "Some of these results are doubtful; see the notes after them.", "values": {"host_band_gap_eV": 4.17, "stable_charges": [2, 1, 0, -2], "transition_levels": [{"charges": "+2/+1", "above_valence_band_eV": 0.95, "below_conduction_band_eV": 3.22}, {"charges": "+1/0", "above_valence_band_eV": 1.46, "below_conduction_band_eV": 2.71}, {"charges": "0/-2", "above_valence_band_eV": 2.48, "below_conduction_band_eV": 1.7}]}, "structure": {"cell": {"a": 11.724, "b": 2.935, "c": 9.248, "beta": 123.82}, "sites": [["Al", "4i", 0.238, 0, 0.6323], ["Al", "4i", 0.4631, 0, 0.2892], ["Ti", "2a", 0, 0, 0], ["O", "4i", 0.1047, 0, 0.6846], ["O", "4i", 0.1702, 0, 0.2259], ["O", "4i", 0.3564, 0, 0.5435], ["O", "4i", 0.439, 0, 0.0834]], "relaxed_in": "r²SCAN", "starting_structure": "a calculated one, made by putting other elements into a structure from the Materials Project or the Crystallography Open Database and relaxing it with the learned potential PET-OMat"}, "ground_state": {"method": "r²SCAN", "program": "our DFT code", "energy_above_hull_meV_per_atom": 21, "magnetic_order": "none"}, "notes_on_the_results": {"notes": ["VASP then ran HSE06 on five of the defect's structures and on the perfect cell, with the atoms held. Those are the states that were stable in r²SCAN or might become so, and the hybrid hasn't tested any other charge. The valence-band top is the perfect cell's highest level, moved by r²SCAN's step from its k-point to the true top, and the gap of 4.2 eV is HSE06's by our DFT code.", "As the Fermi level rises through the gap, the defect's charge goes from +2 to +1, then 0, then −2. (+2/+1) lies 0.95 eV above the valence-band top and 3.22 eV below the conduction-band bottom. (+1/0) lies 1.46 eV above the valence-band top and 2.71 eV below the conduction-band bottom. (0/−2) lies 2.48 eV above the valence-band top and 1.70 eV below the conduction-band bottom. It takes more than one electron at once (negative U), and there the charge −1 lies 0.50 eV higher.", "Counting from the valence-band top, the study from r²SCAN's energies, in the same gap, has (+2/+1) at 0.77 eV; (+1/0) at 1.57 eV; (0/−2) at 2.42 eV.", "At a charge of −2, it has 3 Al at 1.80 to 2.12 Å and 1 Ti at 2.17 Å, and one Al atom has moved 1.4 Å towards it. At a charge of 0, it has 1 O at 1.48 Å. At a charge of +1, with one unpaired electron and 67% of the atoms' spin on one O, it has 1 O at 1.41 Å. At a charge of +2, it has 2 O at 1.47 to 1.51 Å.", "At a charge of +1, HSE06 leaves a force of 1.7 eV/Å, net of any in the perfect cell, on an atom, so that state might gain up to some tenths of an eV by relaxing.", "In the study in r²SCAN, the last hole at a charge of +2 is bound hardly more deeply, if at all, than one that traps itself in the perfect crystal, which gains 1.10 eV with its self-interaction avoided. So it may belong or pass to the host, and that charge may not be stable. In such a compound of Ti, HSE06's gap may be too wide as well as too narrow, and the levels' depths err with it."]}, "run_times": {"this_property": ["Our DFT code, r²SCAN single point (13 atoms, 80 k-points): 6 s on 4 vCPUs (Intel Xeon 6975P-C).", "Our DFT code, HSE06 single point with band energies (13 atoms, 108 k-points, bands at 3 k-points): 63 s on 16 vCPUs (AMD EPYC).", "Our DFT code, r²SCAN single point with band energies (13 atoms, 144 k-points, bands at 4 k-points): 9 s on 4 vCPUs (AMD EPYC).", "Our DFT code, r²SCAN DFPT Γ-point phonons, permittivity and Born charges with their ground state (13 atoms, 108 k-points, further k-points of its own for the field's response): 40 s on 4 vCPUs (Intel Xeon 6975P-C).", "pydefect, finite-size charge corrections, 19 runs: 2 to 5 s each on 4 vCPUs, summing to 54 s.", "Its runs, timed or not, include those on the perfect crystal, and the semilocal search for the defect's structures."]}}